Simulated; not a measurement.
{"formula": "CuIrSiS4", "space_group": "Imma", "property": "electric field gradients and quadrupole couplings", "method": {"name": "r²SCAN", "program": "dft", "known_error": "These runs use's own PAW data, which differ from the ground state's."}, "notes": ["The gradients are for atoms at rest. Vzz is the tensor's principal value of largest size. A coupling is the size of eQVzz/h, for the isotope's tabulated quadrupole moment Q (Stone, IAEA, INDC(NDS)-0833, 2021). A site's number counts its element's sites in the structure's order.", "Spin–orbit coupling is left out, which can move the gradients at and beside Ir. In our tests it moved some heavy elements' by next to nothing, and Bi's in Bi₂Se₃ by over half.", "The remaining notes are on the crystal's structure and ground state.", "r²SCAN puts Cu's and Ag's filled d levels too high, so such a compound's gap is typically 0.6 to 1.1 eV too narrow, and can close."], "values": {"sites": {"Cu": {"Vzz_1e21_V_per_m2": 0.33, "asymmetry": 0.05, "isotope": "63Cu", "quadrupole_coupling_size_MHz": 1.78, "highest_NQR_line_MHz": 0.89}, "Si": {"Vzz_1e21_V_per_m2": -2.46, "asymmetry": 0.08}, "Ir": {"Vzz_1e21_V_per_m2": -8.53, "asymmetry": 0.52, "Vzz_axis": "at 42° to its shortest bond (to S)", "isotope": "191Ir", "quadrupole_coupling_size_MHz": 168, "highest_NQR_line_MHz": 87.9}, "S1": {"Vzz_1e21_V_per_m2": -2.62, "asymmetry": 0.28, "isotope": "33S", "quadrupole_coupling_size_MHz": 4.39, "highest_NQR_line_MHz": 2.22}, "S2": {"Vzz_1e21_V_per_m2": -3.45, "asymmetry": 0.72, "isotope": "33S", "quadrupole_coupling_size_MHz": 5.78, "highest_NQR_line_MHz": 3.13}}}, "structure": {"cell": {"a": 6.84, "b": 7.052, "c": 9.648}, "sites": [["Cu", "4e", 0, 0.25, 0.6207], ["Si", "4c", 0.25, 0.25, 0.25], ["Ir", "4a", 0, 0, 0], ["S", "8h", 0, -0.02, 0.7559], ["S", "8i", 0.2284, 0.25, 0.0139]], "relaxed_in": "r²SCAN", "starting_structure": "a guess, made by putting other elements into a known structure and scaling its cell"}, "ground_state": {"method": "r²SCAN", "program": "dft", "energy_above_hull_meV_per_atom": 0, "magnetic_order": "none"}, "notes_on_the_results": {"notes": ["By Löwdin's projections in the DFT code, Ir's d orbitals hold 7.87 electrons, and dxy + dx²−y² − (dxz + dyz)/2 − dz² is +0.01, with z along the axis of Vzz. These counts move charge from anions to cations, so they compare only between sites with like neighbours, and to about 0.03 electron. A positive imbalance makes Vzz more positive, but uneven p orbitals, which aren't counted, often outweigh it.", "The gradient at Ir is less sure than the known error says."]}, "run_times": {"this_property": ["r²SCAN single point with electric field gradients (14 atoms, 192 k-points): 30 s on 4 vCPUs (Intel Xeon).", "r²SCAN single point (14 atoms, 192 k-points): 23 s on 4 vCPUs (AMD EPYC).", "Together these used 3.5 vCPU-minutes."]}}